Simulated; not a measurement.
{"formula": "NiPd2O2(SeO4)", "space_group": "C2/c", "property": "Bader charges", "method": {"name": "r²SCAN+U (U = 2.4 eV on Ni), with Bader's analysis of the density", "program": "our DFT code", "known_error": "In our tests on over 100 crystals, our DFT code's and VASP's mean charges of an element differed by 0.01 e in the median, and by about 0.3 e at most, in perchlorates, where our DFT code's match a calculation with all the electrons."}, "notes": ["Sites are numbered by element in the order of the structure's list, and are given only where an element's atoms differ by 0.05 e or more.", "A Bader charge is not an oxidation state: in a salt it's usually smaller, and in an alloy it also counts how the atoms share the space.", "Our own script averages the atoms' charges, and gives any maximum of the density on a bond between two like atoms of a non-metal or metalloid to those atoms.", "The remaining notes are on the crystal's structure and ground state.", "In our tests on oxides of divalent Mn or Ni, the gap in r²SCAN with a U was mostly too narrow, by up to 1.8 eV.", "r²SCAN+U can choose the wrong magnetic order, or give one to a crystal that really has none."], "structure": {"cell": {"a": 12.519, "b": 7.043, "c": 5.358, "beta": 105.96}, "sites": [["Ni", "4e", 0, 0.1075, 0.25], ["Pd", "8f", 0.2474, 0.3236, 0.2208], ["Se", "4e", 0, 0.6885, 0.25], ["O", "8f", 0.0827, 0.1321, 0.6528], ["O", "8f", 0.0858, 0.2862, 0.1046], ["O", "8f", 0.22, 0.419, 0.5767]], "relaxed_in": "r²SCAN+U (U = 2.4 eV on Ni)", "starting_structure": "a calculated one from the Alexandria database"}, "values": {"mean_charges_e": {"Ni": 1.37, "Pd": 1.23, "Se": 2.02, "O": -0.97}, "charges_of_unlike_sites_e": {"O1": -1.05, "O2": -1.01, "O3": -0.85}, "mean_basin_volumes_Å3": {"Ni": 8.9, "Pd": 12.4, "Se": 13.2, "O": 11.1}}, "ground_state": {"method": "r²SCAN+U", "program": "our DFT code", "energy_above_hull_meV_per_atom": 116, "magnetic_order": "antiferromagnetic"}, "run_times": {"this_property": ["Our DFT code, r²SCAN+U single point with Bader charges (40 atoms, 120 k-points, spin-polarised): 2.1 min on 16 vCPUs (AMD EPYC)."]}}